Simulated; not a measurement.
{"formula": "C7H10AgClN2O4", "space_group": "P-1", "property": "spin–orbit splittings at the band edges", "method": {"name": "r²SCAN with spin–orbit coupling", "program": "dft", "known_error": "In our tests on 11 semiconductors with no atom heavier than tellurium, r²SCAN's split-off energies were typically 5% under the measured ones (in Carrier and Wei, arXiv:cond-mat/0403409), while its gaps are usually too narrow, and its spin splittings have had only one test against measurement (Sakano et al., arXiv:1205.3005)."}, "notes": ["The bands, and so the gap, were made self-consistent with spin–orbit coupling, with no atom moved.", "The crystal has an inversion, which with time reversal keeps every level twofold, so no band's spins are split.", "Coordinates of k are in the reciprocal axes of the conventional cell.", "The remaining notes are on the crystal's structure and ground state.", "r²SCAN+rVV10 puts Cu's and Ag's filled d levels too high, so such a compound's gap is typically 0.6 to 1.1 eV too narrow, and can close."], "values": {"r²SCAN_gap_without_the_coupling_eV": 2.94, "r²SCAN_gap_with_the_coupling_eV": 2.92, "valence_top_at": "Γ", "conduction_bottom_at": "zone-boundary point k = (0, 0.5, −0.5)", "valence_spin_splitting_meV": 0, "valence_spin_splitting_coefficient_α_eV_Å": 0, "conduction_spin_splitting_meV": 0, "conduction_spin_splitting_coefficient_α_eV_Å": 0}, "structure": {"cell": {"a": 7.916, "b": 7.931, "c": 8.328, "alpha": 97.84, "beta": 96.15, "gamma": 111.38}, "sites": [["Ag", "2i", 0.113, 0.4159, 0.0871], ["C", "2i", 0.0689, 0.8817, 0.6858], ["C", "2i", 0.0762, 0.9289, 0.1888], ["C", "2i", 0.0884, 0.0829, 0.3], ["C", "2i", 0.2358, 0.0031, 0.7794], ["C", "2i", 0.2395, 0.1563, 0.8835], ["C", "2i", 0.2436, 0.8878, 0.1691], ["C", "2i", 0.2957, 0.8011, 0.3087], ["O", "2i", 0.2201, 0.4227, 0.6063], ["O", "2i", 0.3288, 0.6242, 0.8663], ["O", "2i", 0.4364, 0.7266, 0.6281], ["O", "2i", 0.472, 0.4925, 0.2605], ["N", "2i", 0.0865, 0.1887, 0.9007], ["N", "2i", 0.1545, 0.6165, 0.3046], ["H", "2i", 0.0615, 0.7604, 0.6029], ["H", "2i", 0.0315, 0.6239, 0.3221], ["H", "2i", 0.1958, 0.5642, 0.3998], ["H", "2i", 0.2208, 0.1746, 0.3714], ["H", "2i", 0.2203, 0.7962, 0.0511], ["H", "2i", 0.3155, 0.8919, 0.4268], ["H", "2i", 0.3598, 0.9769, 0.7728], ["H", "2i", 0.3587, 1.0165, 0.1702], ["H", "2i", 0.367, 0.2565, 0.9571], ["H", "2i", 0.4247, 0.7839, 0.2986], ["Cl", "2i", 0.3796, 0.5705, 0.7106]], "relaxed_in": "r²SCAN+rVV10", "starting_structure": "a measured one from the Crystallography Open Database"}, "ground_state": {"method": "r²SCAN+rVV10", "program": "dft", "energy_above_hull_meV_per_atom": 535, "magnetic_order": "none"}, "notes_on_the_results": {"notes": ["Without the coupling, neither edge is a threefold level that lies clear of the other bands, so no split-off energy is given."]}, "run_times": {"this_property": ["r²SCAN single point, 2 runs (50 atoms): 6 s (3×3×3 k-mesh) and 14 s (96 k-points) on 16 vCPUs (AMD EPYC).", "r²SCAN single point with band energies, 2 runs (50 atoms, 3×3×3 k-mesh): 9 s (bands at 23 k-points) and 17 s (bands at 105 k-points) on 16 vCPUs (AMD EPYC).", "r²SCAN+SOC single point with band energies (50 atoms, 3×3×3 k-mesh, with a search for the band edges over many further k-points): 32 s on 16 vCPUs (Intel Xeon).", "Together these used 21 vCPU-minutes."]}}